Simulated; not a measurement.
{"formula": "Ba2Nb2O7", "space_group": "Cmc2_1", "property": "quasiparticle band gap", "method": {"name": "G₀W₀ from r²SCAN, without phonons or spin–orbit coupling, but for the values that name the coupling", "program": "dft", "known_error": "In our tests on 47 oxides of early transition metals, G₀W₀ from r²SCAN was nearly always too wide: by 0.3 eV on average against ten band gaps, and by 1.2 against 37 edges of absorption. With Ti, V or Cr that is probably partly because our basis is incomplete."}, "notes": ["For the gap with spin–orbit coupling, each band edge is moved as the coupling moves it in r²SCAN.", "Excitons absorb light below this gap: by some tens of meV in a covalent semiconductor, by up to several tenths of an eV in an oxide, and by 1 to 4 eV where molecular ions or separate groups, such as NO₂⁻ or VO₄³⁻, hold them.", "The DFT code gives the quasiparticle levels, and our own scripts extrapolate them in plane waves and k-points and interpolate them onto a denser mesh of k-points.", "Coordinates of k are in the reciprocal axes of the conventional cell."], "values": {"band_gap_eV": 4.59, "gap_type": "indirect", "valence_top_at": "zone-boundary point k = (0.5, 0.5, 0)", "conduction_bottom_at": "Γ", "least_direct_gap_eV": 5.02, "least_direct_gap_at": "Γ", "numerical_error_eV": 0.08, "quasiparticle_weight_at_valence_top": 0.75, "quasiparticle_weight_at_conduction_bottom": 0.79, "gap_between_the_same_states_in_r²SCAN_eV": 3.27, "gap_between_the_same_states_with_bare_exchange_eV": 13.5, "band_gap_with_spin_orbit_eV": 4.59, "least_direct_gap_with_spin_orbit_eV": 5.02}, "structure": {"cell": {"a": 4.018, "b": 27.277, "c": 6.019}, "sites": [["Ba", "4a", 0, 0.0514, 0], ["Ba", "4a", 0, 0.2008, 0.4276], ["Nb", "4a", 0, 0.3364, 0.451], ["Nb", "4a", 0, 0.4389, 0.9934], ["O", "4a", 0, 0.0531, 0.5242], ["O", "4a", 0, 0.1527, 0.9833], ["O", "4a", 0, 0.2873, 0.6632], ["O", "4a", 0, 0.2968, 0.2116], ["O", "4a", 0, 0.3906, 0.7828], ["O", "4a", 0, 0.403, 0.2788], ["O", "4a", 0, 0.4941, 0.7899]], "relaxed_in": "r²SCAN", "starting_structure": "a guess, made by putting other elements into another crystal's structure, and relaxing or resizing it with learned potentials"}, "ground_state": {"method": "r²SCAN", "program": "dft", "energy_above_hull_meV_per_atom": 10, "band_gap_eV": 3.27, "magnetic_order": "none"}, "notes_on_the_results": {"notes": ["On 15 k-points, with the screening and the empty bands cut off at 100 eV, G₀W₀'s gap is an unconverged 4.44 eV. Extrapolating the mesh, from 6 and 15 points, changes that by −0.05 eV. Extrapolating the basis, by runs with harder PAW files and cutoffs of up to 260 eV on a coarser mesh, and by a remainder that is fitted to higher cutoffs in small cells, changes it by +0.21 eV. An edge lies between the mesh's points, where the correction is interpolated. The numerical error is about ±0.08 eV, mostly from the basis.", "Spin–orbit coupling changes r²SCAN's gap by under 0.02 eV."]}, "run_times": {"this_property": ["G₀W₀@r²SCAN quasiparticle energies with their ground state, 2 runs (22 atoms, 837 bands, 100 eV screening cutoff): 88 s (2×2×2 k-mesh) and 1.8 min (6 k-points) on 4 vCPUs (Intel Xeon).", "G₀W₀@r²SCAN quasiparticle energies with their ground state, 3 runs (22 atoms): from 44 s (15 k-points, 837 bands, 100 eV screening cutoff) to 3.7 min (2×2×2 k-mesh, 1,675 bands, 165 eV screening cutoff) on 16 vCPUs, summing to 5.6 min.", "G₀W₀@r²SCAN quasiparticle energies with their ground state (22 atoms, 2×2×2 k-mesh, 3,228 bands, 260 eV screening cutoff): 5.6 min on 60 vCPUs (Intel Xeon).", "r²SCAN single point with band energies, 2 runs (22 atoms, 40 k-points): 26 s (bands at 1 k-point) and 31 s (bands at 5 k-points) on 4 vCPUs (Intel Xeon).", "r²SCAN+SOC single point with band energies (22 atoms, 40 k-points, with a search for the band edges over many further k-points): 66 s on 16 vCPUs (Intel Xeon).", "Together these used 7.6 vCPU-hours."]}}